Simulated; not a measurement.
{"formula": "Ti2AlC", "space_group": "P6_3/mmc", "property": "vacancy", "of": {"defect": "C vacancy", "charge": 0}, "method": {"name": "r²SCAN supercell, relaxed in a fixed cell", "program": "dft", "known_error": "In 25 pure metals the vacancy's energy was 0.3 eV from the measured one on average and up to 1.1 eV off; no alloy or metallic compound was checked, and of magnetic compounds only two oxides, whose O vacancies were 0.3 and 0.9 eV too high."}, "notes": ["It is in a supercell of 96 atoms that repeats every 10.6 Å.", "In the compound the chemical potential of C is at most its element's, and wherever it is lower, the vacancy costs less by as much."], "structure": {"cell": {"a": 3.055, "c": 13.717}, "sites": [["Ti", "4f", "1/3", "2/3", 0.5834], ["Al", "2c", "1/3", "2/3", 0.25], ["C", "2a", 0, 0, 0]], "relaxed_in": "r²SCAN", "starting_structure": "a calculated one from the Materials Project"}, "values": {"formation_energy_with_its_atom_put_in_its_element_eV": 3.33, "the_same_with_no_atom_moved_eV": 3.44, "element_as": "graphite (space group P6_3/mmc)", "change_of_net_moment_muB": 0.0}, "ground_state": {"method": "r²SCAN", "program": "dft", "energy_above_hull_meV_per_atom": 0, "magnetic_order": "none"}, "notes_on_the_results": {"notes": ["Relaxing moves the nearest atoms: 6 Ti by 0.05 Å outwards on average.", "A learned potential (PET-OMat) gave DFT its first guess, and found no other low minimum by pushing the atoms around this vacancy."]}, "run_times": {"this_property": ["The learned potential PET-OMat, relaxations of a supercell with a vacancy (95 atoms, 1 defect position): 46 s on 16 vCPUs (AMD EPYC).", "r²SCAN relaxation in a fixed cell, 2 runs (18 k-points, 4 steps): 3.6 min (95 atoms) and 3.9 min (96 atoms) on 16 vCPUs (Intel Xeon).", "r²SCAN single point, 4 runs (95 atoms): from 62 s (18 k-points) to 3.5 min (180 k-points) on 16 vCPUs, summing to 9.6 min.", "r²SCAN single point, 2 runs (8 atoms): 6 s (2,160 k-points) and 7 s (216 k-points) on 4 vCPUs.", "Together these used 4.8 vCPU-hours.", "Its runs, timed or not, include those on the perfect crystal, but not any shared ones behind its element's energy."]}}